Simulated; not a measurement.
{"formula": "Li2AgSbBr6", "space_group": "R3", "property": "refractive index and optical absorption", "method": {"name": "r²SCAN+rVV10 by independent particles, moved to HSE06's gap, without excitons, local fields, phonons or spin–orbit coupling", "program": "dft", "known_error": "In our tests on 54 crystals with direct gaps over 1.2 eV, it missed the refractive index measured below the gap by 3% on average, while Abbe numbers were about a quarter too high, and absorption near the edge was often only half the measured."}, "notes": ["The onsets share the error of HSE06's gap. In our tests on 80 compounds of Cu or Ag, HSE06 missed the measured gap by 0.35 eV on average, and was usually too narrow.", "Coordinates of k are in the reciprocal axes of the conventional cell.", "The remaining notes are on the crystal's structure and ground state.", "r²SCAN+rVV10 puts Cu's and Ag's filled d levels too high, so such a compound's gap is typically 1 to 2 eV too narrow, and can close."], "caution": "Some of these results are doubtful; see the notes after them.", "structure": {"cell": {"a": 6.923, "c": 19.027}, "sites": [["Li", "3a", 0, 0, 0], ["Li", "3a", 0, 0, 0.4866], ["Ag", "3a", 0, 0, 0.19], ["Sb", "3a", 0, 0, 0.6776], ["Br", "9b", 0.0133, 0.321, 0.0867], ["Br", "9b", 0.0063, 0.6403, 0.2524]], "relaxed_in": "r²SCAN+rVV10", "starting_structure": "a calculated one from the Alexandria database"}, "values": {"refractive_index_at_long_wavelengths": 2.22, "electronic_permittivity": 4.95, "refractive_index_at_589_nm": 2.37, "refractive_index_at_589_nm_by_polarisation": {"across c": 2.38, "along c": 2.37}, "birefringence_at_long_wavelengths": 0.008, "birefringence_at_589_nm": 0.008, "abbe_number": 10, "onset_of_direct_absorption_at_1_per_μm_eV": 3.52, "onset_above_band_gap_eV": 0.32, "onset_of_direct_absorption_at_10_per_μm_eV": 3.54, "direct_absorption_at_589_nm_per_μm": 0, "efficiency_of_an_ideal_solar_cell_0.5_μm_thick_by_direct_absorption_percent": 1.1}, "ground_state": {"method": "r²SCAN+rVV10", "program": "dft", "energy_above_hull_meV_per_atom": 21, "magnetic_order": "none"}, "notes_on_the_results": {"notes": ["Every transition is moved up by 0.57 eV, which makes the least direct gap 3.52 eV, as in HSE06. The band gap in HSE06 is 3.20 eV, and without phonons nothing is absorbed between the two.", "The transition across r²SCAN+rVV10's least direct gap, at a point near k = (0.26, 0.18, 0.65), is allowed: its Kane energy 2|p|²/m is 1.04 eV, as a mean over polarisations (1.4 across c and 0.28 along c).", "Up to 11 eV, the mean ε₂, smoothed by 0.1 eV, has peaks of 8.4 at 4.0 eV, 6.3 at 5.4 eV and 5.2 at 9.5 eV.", "Sunlight (AM1.5G) offers 1.1 mA/cm² above the band gap of 3.20 eV, of which a film 500 nm thick on a mirror, with no reflection at its front, absorbs 0.4 by direct transitions. With only the radiative loss of a perfect absorber with that gap, a film's efficiency would be 1.1%. With so indirect a gap a real film also absorbs with a phonon's help, as silicon does, and could be far more efficient.", "Spin–orbit coupling, which is left out, narrows the least direct gap by 0.21 eV, and may move the onsets by as much."]}, "run_times": {"this_property": ["HSE06 single point with band energies (10 atoms, 50 k-points, bands at 3 k-points): 30 s on 16 vCPUs (Intel Xeon).", "r²SCAN+rVV10 single point with independent-particle optics (10 atoms, 4×4×4 k-mesh, 89 bands, k·p interpolation between the k-points): 48 s on 4 vCPUs (Intel Xeon).", "r²SCAN+rVV10 single point with independent-particle optics (10 atoms, 4×4×4 k-mesh, 1 k-point for the optics, 22 empty bands): 52 s on 4 vCPUs (Intel Xeon).", "Together these used 15 vCPU-minutes."]}}